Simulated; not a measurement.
{"title": "HBr turning SH into H₂S, on bare zinc-blende ZnS(110) (after 1 HBr)", "sort": "an anion's removal by an acid", "process": "chemical etching, by neutral molecules or atoms in a vacuum, with no ions, light or solvent", "equation": "*Zn + *SH + HBr(g) → *Zn–Br + H₂S(g)", "notation": "A star marks an atom that is bound to the rest of the solid, a dot a dangling bond, and (g) one molecule or atom in the gas. A cation is written with every halogen that touches it, shared ones included, and without its other anions, so that isn't its valence.", "surface": "bare zinc-blende ZnS(110). The surface had already been through *Zn + *S + HBr(g) → *Zn–Br + *S–H. Each earlier step gave the lowest such product that a search found, whatever its barrier.", "molecules": ["HBr, hydrogen bromide"], "series": [{"series": "A molecule parts over two of the surface's atoms (the etchant: HX; the proton's relay: none; the surface: bare zinc-blende ZnS(110); the earlier steps: 1 × HX on one S; the atoms to which its halves are drawn: Zn and SH)", "what_changes": "the halogen X", "here": "Br"}], "method": {"slab": "The slab was cut from the bulk crystal, with 5 atomic layers and a bare, relaxed back. The lowest 2 are held. For this record DFT relaxed all but the 24 held atoms of the slab's 62 (Zn₃₀HS₃₀Br), in a periodic cell of 11.39 by 10.74 Å at 90° (1.22 nm²) that is 25 Å high.", "dft": "Plane-wave PAW DFT, with a cutoff of 510 eV (around which the plane waves fade out), a 2×2 mesh of k-points shifted from Γ by 0.5 and 0.5 of a step, Gaussian smearing of 0.01 eV and a dipole correction. Each gas is one molecule in a box, at the same cutoff. Structures were converged on r²SCAN+rVV10's own forces, to 0.03 eV/Å unless a doubt says otherwise, by our optimiser, in which a learned potential only chooses the next point. Each energy is then a single point with a search for lower electronic states, magnetic ones included. The values in HSE06-D3(BJ), rev-vdW-DF2, RPBE and ωB97M-V are such single points on r²SCAN+rVV10's structures, and not those methods' own minima or saddles. RPBE has no dispersion term, so can put a state that dispersion binds, as it does a large adsorbed molecule, far too high.", "search": "Paths were searched with the potential PET-MAD (PET-MAD-S 1.6, learned from r²SCAN without spin), with D3(BJ) added. From 5 choices of reacting atoms it relaxed 288 poses with the bonds half made, tried to climb from 9 of them to saddles, and drove the bonds from 30 other starts, and found 4 paths, repeats included. The choices were of these sorts: over two bonded atoms; over two atoms that aren't bonded. 5 of the lowest paths were then tried in DFT. The record gives one that runs downhill from the gas if there is one, and otherwise the lowest, preferring those without side reactions. Each saddle has a negative curvature in DFT, and was followed down on both sides. A lower path, or another reaction altogether, may exist. Any barrier between the gas and the path's start wasn't searched for in DFT. Beside those counts, a second search from 24 new starts, with another learned potential, offered DFT two further paths. The lowest product was also sought by a second search, from new starts. DFT also relaxed an adsorbed form that was built from a like step's. That gave the adsorbed complex.", "zero_point_terms": "They are harmonic, from the vibrations of 15 atoms at and around the reacting bonds, with all the others held.", "warnings": "The optimiser's points go through the program's interface for dynamics, which can warn of a trajectory's energy whenever the search jumps to an unrelated structure. A real change of electronic state at a given structure shows against its single point, and is then listed as a doubt."}, "known_errors": ["This sort of step hasn't been checked against measurements. Where 17 saddles from the same search were set against experiments, mostly for small molecules on silicon and metals, r²SCAN+rVV10's energy from the gas was off by 0.38 eV on average (70% of their mean size), and too low in 16.", "In a random 44 steps with a whole barrier, a harder search from another seed moved that by a mean 0.04 eV (3%), and lowered no highest saddle by over 0.05 eV, but in two it found only a barrier 0.3 or 0.5 eV (5 or 48%) higher. Of eight with a partial or stray path, it lowered one by 1.05 eV (75% of those barriers' mean). Of 11 with no barrier, it gave a saddle in one. ", "Energies are electronic ones, extrapolated to no smearing, with no zero-point, thermal or entropy terms and no spin–orbit coupling. They hold for this slab and coverage, and the slab's size wasn't varied for this case.", "A surface that earlier steps prepared may not be in its lowest form. "], "doubts": ["Some of these results are doubtful; see the notes after them."], "reacting_bonds": {"mechanism_searched": "The molecule's Br goes to Zn. Its H goes to SH, which leaves as H₂S.", "site_and_mechanism": "over two bonded atoms", "bonds_to_form": ["Zn40–Br63", "S55–H64"], "bonds_to_break": ["Br63–H64"], "bonds_free_to_break_or_stay": ["S55–Zn40", "S55–Zn50", "S55–Zn52"]}, "outcome": "One saddle was found on the path. In the adsorbed complex H64 is shared between the acid's own Br63 and the surface's Br61, at 1.71 and 1.71 Å, and Br63 is also bonded to Zn50. That counts as adsorption, by a strong hydrogen bond.", "values": [{"quantity": "barrier", "definition": "The energy of the saddle less that of the adsorbed complex. The path itself starts 0.88 eV above the latter, and no barrier between those two was calculated.", "eV": {"r²SCAN+rVV10": 1.38, "HSE06-D3(BJ)": 1.37, "RPBE": 1.08, "ωB97M-V": 1.15}, "zero_point_term_to_add_eV": {"r²SCAN+rVV10": 0.05}}, {"quantity": "saddle's energy from the gas", "definition": "The energy of the saddle less that of the reactants apart. It's negative where the saddle lies below the gas's level.", "eV": {"r²SCAN+rVV10": 0.27, "HSE06-D3(BJ)": 0.26, "rev-vdW-DF2": 0.29, "RPBE": 0.63, "ωB97M-V": 0.28}, "agreement": "The slab's 4 methods with dispersion agree on the sign, and span 0.03 eV, or 11% of r²SCAN+rVV10's value. RPBE, without dispersion, has the same sign as r²SCAN+rVV10.", "zero_point_term_to_add_eV": {"r²SCAN+rVV10": 0.06}}, {"quantity": "reverse barrier", "definition": "The energy of the saddle less that of the path's end.", "eV": {"r²SCAN+rVV10": 1.53, "HSE06-D3(BJ)": 1.57, "rev-vdW-DF2": 1.42, "ωB97M-V": 1.55}, "zero_point_term_to_add_eV": {"r²SCAN+rVV10": -0.02}}, {"quantity": "adsorption energy", "definition": "The energy of the adsorbed complex less that of the reactants apart. It's negative where the gas binds, before it reacts. Only places near the reacting sites were searched.", "eV": {"r²SCAN+rVV10": -1.11, "HSE06-D3(BJ)": -1.12, "rev-vdW-DF2": -0.98, "RPBE": -0.45, "ωB97M-V": -0.87}, "agreement": "The slab's 4 methods with dispersion agree on the sign, and span 0.25 eV, or 23% of r²SCAN+rVV10's value. RPBE, without dispersion, has the same sign as r²SCAN+rVV10.", "zero_point_term_to_add_eV": {"r²SCAN+rVV10": 0.01}}, {"quantity": "reaction energy", "definition": "The energy of the products apart less that of the reactants apart. It's negative where the step releases energy. The surface after was relaxed from this path's end, and may not be in its lowest form.", "eV": {"r²SCAN+rVV10": -0.25, "HSE06-D3(BJ)": -0.24, "rev-vdW-DF2": -0.22, "RPBE": -0.25, "ωB97M-V": -0.3}, "agreement": "The slab's 4 methods with dispersion agree on the sign, and span 0.08 eV, or 32% of r²SCAN+rVV10's value. RPBE, without dispersion, has the same sign as r²SCAN+rVV10.", "zero_point_term_to_add_eV": {"r²SCAN+rVV10": 0.0}}, {"quantity": "reaction energy before anything leaves", "definition": "The energy of the path's end less that of the reactants apart. In r²SCAN+rVV10 the path's end lies 0.20 eV above the lowest adsorbed product found.", "eV": {"HSE06-D3(BJ)": -1.31, "rev-vdW-DF2": -1.13, "RPBE": -0.64, "ωB97M-V": -1.26}, "zero_point_term_to_add_eV": {"r²SCAN+rVV10": 0.08}}, {"quantity": "desorption energy of what leaves", "definition": "The energy of the products apart less that of the path's end. It includes the surface's relaxation afterwards, and no barrier to it was searched for. In r²SCAN+rVV10 the path's end lies 0.20 eV above the lowest adsorbed product found.", "eV": {"HSE06-D3(BJ)": 1.07, "rev-vdW-DF2": 0.91, "RPBE": 0.39, "ωB97M-V": 0.96}, "zero_point_term_to_add_eV": {"r²SCAN+rVV10": -0.08}}, {"quantity": "reaction energy to the lowest adsorbed product found", "definition": "The energy of a lower form of the path's end less that of the reactants apart. DFT had met it in this case's searches, and relaxed it again, but no path to it is given. The atoms that are to leave lie up to 2.5 Å from their places at the path's end, and the others up to 0.1 Å. No bond's length differs by over 15%.", "eV": {"r²SCAN+rVV10": -1.46, "HSE06-D3(BJ)": -1.5, "rev-vdW-DF2": -1.31, "RPBE": -0.8, "ωB97M-V": -1.41}, "agreement": "The slab's 4 methods with dispersion agree on the sign, and span 0.19 eV, or 13% of r²SCAN+rVV10's value. RPBE, without dispersion, has the same sign as r²SCAN+rVV10.", "zero_point_term_to_add_eV": {"r²SCAN+rVV10": 0.07}}, {"quantity": "desorption energy from the lowest adsorbed product found", "definition": "The energy of the products apart less that of this adsorbed product. It includes the surface's relaxation afterwards, and no barrier to it was searched for. It ends at the path's own surface after the step.", "eV": {"r²SCAN+rVV10": 1.22, "HSE06-D3(BJ)": 1.26, "rev-vdW-DF2": 1.09, "RPBE": 0.55, "ωB97M-V": 1.11}, "agreement": "The slab's 4 methods with dispersion agree on the sign, and span 0.17 eV, or 14% of r²SCAN+rVV10's value. RPBE, without dispersion, has the same sign as r²SCAN+rVV10.", "zero_point_term_to_add_eV": {"r²SCAN+rVV10": -0.07}}], "rate_constants": {"about": "log₁₀ of rates in s⁻¹ over one saddle at one site, by harmonic transition-state theory. Each takes its method's energies, and r²SCAN+rVV10's quantum vibrations of the atoms that the zero-point terms cover, with those under 50 cm⁻¹ raised to that. The spread is that of the methods with dispersion. It isn't the whole error, since tunnelling, other paths, anharmonic motion and the other atoms' entropy are left out. None is given where a barrier is too low for the theory, or from a molecule that the method binds by under 3kT. They haven't been checked against measurements, and aren't rates of growth or etching.", "tables": [{"of": "From the gas over the saddle. It's for a free site and an ideal gas at 1 Torr, and holds while adsorbed molecules mostly desorb again. None is given where they would mostly fill the site.", "rates": [{"celsius": 250, "log10_per_second": {"r²SCAN+rVV10": -0.1, "HSE06-D3(BJ)": null, "rev-vdW-DF2": -0.3, "RPBE": -3.6, "ωB97M-V": -0.2}}, {"celsius": 600, "log10_per_second": {"r²SCAN+rVV10": 1.3, "HSE06-D3(BJ)": 1.4, "rev-vdW-DF2": 1.2, "RPBE": -0.8, "ωB97M-V": 1.2}, "spread_in_decades": 0.2}]}, {"of": "From the adsorbed complex over the saddle. The molecule can desorb instead, so this doesn't rank gases by how readily they react.", "rates": [{"celsius": 25, "log10_per_second": {"r²SCAN+rVV10": -10.7, "HSE06-D3(BJ)": -10.6, "rev-vdW-DF2": -8.9, "RPBE": -5.7, "ωB97M-V": -6.9}, "spread_in_decades": 3.8}, {"celsius": 250, "log10_per_second": {"r²SCAN+rVV10": 0.0, "HSE06-D3(BJ)": 0.0, "rev-vdW-DF2": 1.0, "RPBE": 2.8, "ωB97M-V": 2.1}, "spread_in_decades": 2.1}, {"celsius": 600, "log10_per_second": {"r²SCAN+rVV10": 5.6, "HSE06-D3(BJ)": 5.6, "rev-vdW-DF2": 6.2, "RPBE": 7.3, "ωB97M-V": 6.9}, "spread_in_decades": 1.3}]}, {"of": "Backwards from the path's end over the saddle. The molecule can desorb instead, so this doesn't rank gases by how readily they react.", "rates": [{"celsius": 25, "log10_per_second": {"r²SCAN+rVV10": -12.9, "HSE06-D3(BJ)": -13.4, "rev-vdW-DF2": -11.0, "RPBE": -8.4, "ωB97M-V": -13.1}, "spread_in_decades": 2.4}, {"celsius": 250, "log10_per_second": {"r²SCAN+rVV10": -1.7, "HSE06-D3(BJ)": -2.0, "rev-vdW-DF2": -0.7, "RPBE": 0.8, "ωB97M-V": -1.9}, "spread_in_decades": 1.3}, {"celsius": 600, "log10_per_second": {"r²SCAN+rVV10": 4.2, "HSE06-D3(BJ)": 4.0, "rev-vdW-DF2": 4.8, "RPBE": 5.7, "ωB97M-V": 4.1}, "spread_in_decades": 0.8}]}]}, "notes": ["A separate search over sites and conformers found no product of this equation alone that lies more than 0.05 eV below this path's."], "states": {"about": "All of these are r²SCAN+rVV10's, unless a key names another method. An atom's number is its place in the cell, and a bonded neighbour is any atom within about 1.3 times the sum of the covalent radii, which at a saddle can be a mere contact. Energies count from the surface before the step, with any arriving gas far away. An imaginary wavenumber is from DFT's curvature along a direction that the optimiser's model gave, so its size is a lower limit. Stiff vibrations are the harmonic ones above 1300 cm⁻¹, of the atoms around the reacting bonds alone. A slab's gap and edges are those of the whole thin slab at its k-points, surface states and underside included, so they aren't the material's own. Those points omit Γ, so they can overstate even the slab's gap, and serve only to compare states. Where a molecule has no bound empty level, its LUMO is a state of its box. The dipole is the whole cell's, and is positive where its positive end is on top.", "in_order": [{"state": "the surface before the step", "is": "a minimum", "lengths_Å": {"S55–Zn40": 2.37, "S55–Zn50": 2.31, "S55–Zn52": 2.56}, "stiff_vibrations_per_cm": [2668], "bonded_neighbours_Å": {"Zn40": "S45 2.29, S43 2.31, S34 2.32, S55 2.37", "Zn50": "S59 2.20, S44 2.24, S55 2.31", "Zn52": "S57 2.28, S46 2.36, S55 2.56, Br61 2.29", "S55": "H62 1.35, Zn50 2.31, Zn40 2.37, Zn52 2.56"}, "bader_charges_e": {"Zn40": 0.96, "Zn50": 0.93, "Zn52": 0.97, "S55": -0.47}, "gap_eV": {"r²SCAN+rVV10": 3.24, "HSE06-D3(BJ)": 3.95}, "band_edges_from_the_vacuum_eV": {"r²SCAN+rVV10": {"highest_filled": -6.57, "lowest_empty": -3.33}, "HSE06-D3(BJ)": {"highest_filled": -7.05, "lowest_empty": -3.09}}, "dipole_e_Å": -0.31}, {"state": "the arriving gas", "is": "a molecule of HBr", "lengths_Å": {"Br63–H64": 1.42}, "stiff_vibrations_per_cm": [2637], "bonded_neighbours_Å": {"Br63": "H64 1.42", "H64": "Br63 1.42"}, "bader_charges_e": {"Br63": -0.13, "H64": 0.13}, "homo_lumo_gap_eV": {"r²SCAN+rVV10": 6.8, "HSE06-D3(BJ)": 7.31}}, {"state": "the adsorbed complex", "is": "a minimum off the path, the lowest that was found with the gas whole or only sharing its H, which may lie at another site", "energy_eV": -1.11, "lengths_Å": {"Br63–H64": 1.71, "Br63–Zn50": 2.44, "H64–Br61": 1.71}, "stiff_vibrations_per_cm": [2665], "bonded_neighbours_Å": {"Zn50": "S59 2.26, S44 2.31, S55 2.42, Br63 2.44", "Br61": "H64 1.71, Zn52 2.44", "Br63": "H64 1.71, Zn50 2.44", "H64": "Br63 1.71, Br61 1.71"}, "bader_charges_e": {"Zn50": 0.97, "Br61": -0.42, "Br63": -0.42, "H64": 0.29, "sum over the atoms from the gas": -0.13}, "gap_eV": {"r²SCAN+rVV10": 3.63, "HSE06-D3(BJ)": 4.33}, "dipole_e_Å": -0.03, "other_bonds_since_the_reactants": "Zn50–Br63 and Br61–H64 formed"}, {"state": "the path's start", "is": "a minimum", "energy_eV": -0.23, "lengths_Å": {"Zn40–Br63": 4.65, "S55–H64": 1.91, "Br63–H64": 1.53, "S55–Zn40": 2.4, "S55–Zn50": 2.3, "S55–Zn52": 3.43}, "other_bonds_since_the_reactants": "Zn49–Br63 formed"}, {"state": "the saddle", "is": "a saddle", "energy_eV": 0.27, "lengths_Å": {"Zn40–Br63": 4.04, "S55–H64": 1.35, "Br63–H64": 2.68, "S55–Zn40": 4.07, "S55–Zn50": 2.35, "S55–Zn52": 2.93}, "angles_deg": {"H64–Br63–Zn40": 86, "S55–Zn40–Br63": 51, "Br63–H64–S55": 115, "Zn40–S55–H64": 108, "Zn50–S55–H64": 106, "Zn52–S55–H64": 120}, "imaginary_wavenumber_per_cm": 30, "stiff_vibrations_per_cm": [2507, 2620], "bonded_neighbours_Å": {"Zn40": "S43 2.22, S45 2.25, S34 2.27", "Zn50": "S59 2.18, S44 2.23, S55 2.35", "Zn52": "S57 2.24, S46 2.32, Br61 2.30", "S55": "H64 1.35, H62 1.36, Zn50 2.35", "Br63": "Zn49 2.39", "H64": "S55 1.35"}, "bader_charges_e": {"Zn40": 0.93, "Zn50": 0.92, "Zn52": 0.95, "S55": -0.1, "Br63": -0.64, "H64": 0.12}, "gap_eV": {"r²SCAN+rVV10": 3.19, "HSE06-D3(BJ)": 3.91}, "dipole_e_Å": -0.42, "other_bonds_since_the_reactants": "Zn49–Br63 formed"}, {"state": "the path's end", "is": "a minimum", "lengths_Å": {"Zn40–Br63": 2.49, "S55–H64": 1.35, "Br63–H64": 4.48, "S55–Zn40": 6.02, "S55–Zn50": 2.42, "S55–Zn52": 4.72}, "stiff_vibrations_per_cm": [2401, 2649], "bonded_neighbours_Å": {"Zn40": "S45 2.30, S34 2.30, S43 2.30, Br63 2.49", "Zn50": "S59 2.26, S44 2.29, S55 2.42, Br63 2.52", "Zn52": "S57 2.27, S46 2.34, Br61 2.30, Br63 2.72", "S55": "H64 1.35, H62 1.37, Zn50 2.42", "Br63": "Zn40 2.49, Zn50 2.52, Zn52 2.72", "H64": "S55 1.35"}, "bader_charges_e": {"Zn40": 0.98, "Zn50": 0.96, "Zn52": 0.97, "S55": 0.01, "Br63": -0.56, "H64": 0.02}, "gap_eV": {"r²SCAN+rVV10": 3.36, "HSE06-D3(BJ)": 4.08}, "dipole_e_Å": -0.08, "other_bonds_since_the_reactants": "Zn50–Br63 and Zn52–Br63 formed"}, {"state": "the surface after the step", "is": "a minimum", "lengths_Å": {"Zn40–Br63": 2.51}, "bonded_neighbours_Å": {"Zn40": "S45 2.29, S43 2.30, S34 2.30, Br63 2.51", "Zn50": "S59 2.20, S44 2.23, Br63 2.44", "Zn52": "S57 2.27, S46 2.34, Br61 2.28, Br63 2.79", "Br63": "Zn50 2.44, Zn40 2.51, Zn52 2.79"}, "bader_charges_e": {"Zn40": 0.97, "Zn50": 0.95, "Zn52": 0.96, "Br63": -0.53}, "gap_eV": {"r²SCAN+rVV10": 3.19, "HSE06-D3(BJ)": 3.91}, "band_edges_from_the_vacuum_eV": {"r²SCAN+rVV10": {"highest_filled": -6.68, "lowest_empty": -3.49}, "HSE06-D3(BJ)": {"highest_filled": -7.15, "lowest_empty": -3.25}}, "dipole_e_Å": -0.41, "other_bonds_since_the_reactants": "Zn50–Br63 and Zn52–Br63 formed"}, {"state": "the leaving gas", "is": "a molecule of H₂S", "lengths_Å": {"S55–H64": 1.34}, "stiff_vibrations_per_cm": [2702, 2717], "bonded_neighbours_Å": {"S55": "H64 1.34, H62 1.34", "H64": "S55 1.34"}, "bader_charges_e": {"S55": 0.05, "H64": -0.03}, "homo_lumo_gap_eV": {"r²SCAN+rVV10": 6.18, "HSE06-D3(BJ)": 6.45}}]}, "structures": {"about": "Positions in Å of the reacting groups and the atoms that hold them, with the vacuum along +z. The minima and saddles are r²SCAN+rVV10's. The slab is periodic in its plane, so two bonded atoms may be printed a cell apart.", "the path's start": "S34 5.70 4.02 9.93; Zn40 5.71 2.60 11.76; S43 3.77 1.34 11.84; S44 3.81 6.73 11.83; S45 7.61 1.33 11.84; S46 7.59 6.74 11.80; Zn49 3.78 -0.19 13.61; Zn50 3.58 5.06 13.31; Zn52 8.08 5.68 13.74; S55 5.31 3.66 13.87; S57 9.46 3.93 13.86; S59 1.78 3.91 13.88; Br61 7.03 6.30 15.70; H62 6.16 4.50 14.57; Br63 3.80 1.25 15.78; H64 4.52 2.38 15.05", "the saddle": "S34 5.71 4.06 9.93; Zn40 5.66 2.35 11.41; S43 3.74 1.29 11.80; S44 3.79 6.77 11.78; S45 7.60 1.31 11.87; S46 7.62 6.71 11.90; Zn49 3.92 -0.03 13.80; Zn50 3.43 5.27 13.39; Zn52 8.25 5.73 13.91; S55 5.48 4.99 14.51; S57 9.50 3.87 13.87; S59 1.84 3.86 13.88; Br61 8.09 6.81 15.93; H62 5.66 6.21 15.08; Br63 4.63 1.71 15.26; H64 5.19 4.30 15.63", "the path's end": "S34 5.70 4.04 9.90; Zn40 5.70 2.62 11.72; S43 3.77 1.37 11.78; S44 3.81 6.72 11.83; S45 7.60 1.33 11.83; S46 7.60 6.69 11.88; Zn49 3.81 -0.33 13.27; Zn50 3.61 5.35 13.66; Zn52 7.90 5.51 13.87; S55 3.70 6.69 15.67; S57 9.49 3.89 13.87; S59 1.89 3.90 13.87; Br61 7.48 6.65 15.82; H62 3.05 7.75 15.12; Br63 5.68 3.93 13.83; H64 2.55 6.17 16.13"}, "notes_on_the_results": {"doubts": ["The path's start lies 0.88 eV above the adsorbed complex. No path up to it was converged, so a higher saddle may lie there.", "Another proposed path, which might be lower, came to nothing in DFT. A fragment took another site first.", "At the saddle none of the step's own bonds is clearly forming or breaking: each is either well beyond a bond's length or little changed by the unstable mode, in which H64 moves most. So it's either a very loose saddle or that of another motion on the way, such as a group's turning. Values that rest on it are this path's, and a better path may lie lower."]}, "run_times": ["search for the lowest product with the learned potential PET-MAD and D3(BJ), 2 runs (62 to 64 atoms): 125 to 127 s each on 16 vCPUs (AMD EPYC).", "r²SCAN+rVV10 relaxation, with the learned potential PET-MAD choosing the steps, 22 runs (60 to 64 atoms): 37 to 149 s each on 16 vCPUs (AMD EPYC, AMD EPYC 9755, Intel Xeon, Intel Xeon 6975P-C).", "r²SCAN+rVV10 single point, with a search for lower electronic states, 25 runs (60 to 64 atoms): 57 to 417 s each on 16 vCPUs (AMD EPYC, AMD EPYC 9755, Intel Xeon).", "r²SCAN+rVV10 relaxation of a molecule in the DFT code, with the learned potential PET-MAD choosing the steps, 3 runs (2 to 3 atoms): 11 to 16 s each on 8 vCPUs (AMD EPYC, AMD EPYC 9755).", "r²SCAN+rVV10 single point of a molecule in the DFT code, with a search for lower electronic states, 3 runs (2 to 3 atoms): 13 to 14 s each on 8 vCPUs (AMD EPYC).", "relaxations with the learned potential PET-MAD and D3(BJ), 2 runs (61 to 62 atoms): 52 to 75 s each on 8 vCPUs (AMD EPYC, Intel Xeon).", "search for the step's paths with the learned potential PET-MAD and D3(BJ), 2 runs (64 atoms): 1,857 to 2,995 s each on 16 vCPUs (AMD EPYC, Intel Xeon).", "starts for a second search with the learned potential PET-MAD and D3(BJ), 2 runs (64 atoms): 97 to 109 s each on 8 vCPUs (Intel Xeon).", "searches for saddles and their ends with a learned potential, and not DFT, 2 runs (64 atoms): 56 to 92 s each on one shared H100.", "single points on a second search's paths with the learned potential PET-MAD and D3(BJ), 2 runs (64 atoms): 80 to 95 s each on 4 vCPUs (AMD EPYC, Intel Xeon).", "r²SCAN+rVV10 search for saddles and their ends in the DFT code, with the learned potential PET-MAD choosing the steps, 2 runs (64 atoms): 7,000 to 7,805 s each on 16 vCPUs (AMD EPYC, Intel Xeon).", "first guesses at the step's saddles with the learned potential PET-MAD and D3(BJ) (64 atoms): 102 s on 16 vCPUs (Intel Xeon).", "relaxations with a learned potential, and not DFT (61 atoms): 13 s on one shared H100.", "checks of the proposed structures with the learned potential PET-MAD and D3(BJ) (64 atoms): 28 s on 8 vCPUs (Intel Xeon).", "rev-vdW-DF2 single point of a molecule in the DFT code, with a search for lower electronic states, 3 runs (2 to 3 atoms): 10 to 16 s each on 8 vCPUs (AMD EPYC, Intel Xeon).", "RPBE single point of a molecule in the DFT code, with a search for lower electronic states, 3 runs (2 to 3 atoms): 6 to 9 s each on 8 vCPUs (AMD EPYC, AMD EPYC 9755).", "HSE06-D3(BJ) single point of a molecule in the DFT code, with a search for lower electronic states, 3 runs (2 to 3 atoms): 10 to 19 s each on 8 vCPUs (AMD EPYC, AMD EPYC 9755).", "ωB97M-V single point of a molecule in the DFT code, with a search for lower electronic states, 3 runs (2 to 3 atoms): 31 to 50 s each on 8 vCPUs (AMD EPYC, AMD EPYC 9755).", "rev-vdW-DF2 single point, with a search for lower electronic states, 4 runs (61 to 64 atoms): 93 to 168 s each on 16 vCPUs (AMD EPYC 9755, Intel Xeon, Intel Xeon 6975P-C).", "RPBE single point, with a search for lower electronic states, 4 runs (61 to 64 atoms): 88 to 159 s each on 16 vCPUs (AMD EPYC 9755, Intel Xeon).", "HSE06-D3(BJ) single point, with a search for lower electronic states, 4 runs (61 to 64 atoms): 16 to 28 s each on one H100.", "ωB97M-V single point, with a search for lower electronic states, 4 runs (61 to 64 atoms): 35 to 43 s each on one H100.", "r²SCAN+rVV10 force constants by finite differences in the DFT code, 7 runs (61 to 64 atoms): 603 to 1,977 s each on 16 vCPUs (AMD EPYC, AMD EPYC 9755, Intel Xeon, Intel Xeon 6975P-C).", "r²SCAN+rVV10 force constants by finite differences in the DFT code, 3 runs (2 to 3 atoms): 19 to 42 s each on 8 vCPUs (AMD EPYC, AMD EPYC 9755).", "rev-vdW-DF2 single points on 4 structures in the DFT code, with a search for lower electronic states (64 atoms): 384 s on 16 vCPUs (AMD EPYC 9755).", "RPBE single points on 4 structures in the DFT code, with a search for lower electronic states (64 atoms): 368 s on 16 vCPUs (AMD EPYC 9755).", "HSE06-D3(BJ) single points on 4 structures in the DFT code, with a search for lower electronic states (64 atoms): 69 s on one H100.", "ωB97M-V single points on 4 structures in the DFT code, with a search for lower electronic states (64 atoms): 192 s on one H100."]}